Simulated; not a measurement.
{"formula": "Rb3NiO2", "space_group": "P4_12_12", "property": "refractive index and optical absorption", "method": {"name": "r²SCAN by independent particles, moved to HSE06's gap, without excitons, local fields, phonons or spin–orbit coupling", "program": "dft", "known_error": "We have no test on magnets, and in our tests on 54 other crystals with direct gaps over 1.2 eV, it missed the refractive index measured below the gap by 3% on average."}, "notes": ["The onsets share the error of HSE06's gap. In our tests on 44 magnetic insulators of 3d metals, HSE06 missed the measured gap, mostly an edge of absorption, by 0.7 eV on average, and was usually too wide.", "The remaining notes are on the crystal's structure and ground state.", "r²SCAN can choose the wrong magnetic order, or give one to a crystal that really has none."], "caution": "Some of these results are doubtful; see the notes after them.", "structure": {"cell": {"a": 6.282, "c": 14.517}, "sites": [["Rb", "4a", 0.0361, 0.0361, 0], ["Rb", "8b", 0.0164, 0.4834, 0.6249], ["Ni", "4a", 0.5027, 0.5027, 0], ["O", "8b", 0.1928, 0.2015, 0.2412]], "relaxed_in": "r²SCAN", "starting_structure": "a calculated one from the Materials Project"}, "values": {"refractive_index_at_long_wavelengths": 1.78, "electronic_permittivity": 3.16, "refractive_index_at_589_nm": 1.83, "refractive_index_at_589_nm_by_polarisation": {"across c": 1.86, "along c": 1.79}, "birefringence_at_long_wavelengths": 0.056, "birefringence_at_589_nm": 0.071, "abbe_number": null, "onset_of_direct_absorption_at_1_per_μm_eV": 3.37, "onset_above_band_gap_eV": 1.01, "onset_of_direct_absorption_at_10_per_μm_eV": 4.26, "direct_absorption_at_589_nm_per_μm": 0, "efficiency_of_an_ideal_solar_cell_0.5_μm_thick_by_direct_absorption_percent": 1.9}, "ground_state": {"method": "r²SCAN", "program": "dft", "energy_above_hull_meV_per_atom": 0, "magnetic_order": "ferromagnetic", "kind_of_order_is_decided_in_this_method": false}, "notes_on_the_results": {"notes": ["Every transition is moved up by 1.92 eV, which makes the least direct gap 2.77 eV, as in HSE06. The band gap in HSE06 is 2.36 eV, and without a phonon or the flip of a spin nothing is absorbed between the two.", "The transition across r²SCAN's least direct gap, at M, is forbidden or nearly so: its Kane energy 2|p|²/m is under 0.01 eV. The first transition at that point whose mean Kane energy is 1 eV or more lies 2.78 eV higher.", "Direct absorption that is under 1 per μm, but can still matter in a thick piece, begins at the least direct gap of 2.77 eV.", "Some polarisation reaches 1 per μm at 3.35 eV, and at 3.49 eV all of them do, a spread of 0.14 eV. By axis, it is first reached at 3.35 eV across c and 3.49 eV along c.", "Up to 10 eV, the mean ε₂, smoothed by 0.1 eV, has peaks of 1.8 at 4.4 eV, 4.1 at 5.7 eV, 3.8 at 6.4 eV and 2.7 at 8.3 eV.", "The mean index rises by 0.0484 from 656 to 486 nm, for an Abbe number of 17.2, which doesn't count, since with the flip of a spin the crystal could absorb some of that light across its band gap.", "Sunlight (AM1.5G) offers 8.0 mA/cm² above the band gap of 2.36 eV, of which a film 500 nm thick on a mirror, with no reflection at its front, absorbs 1.0 by direct transitions. With only the radiative loss of a perfect absorber with that gap, a film's efficiency would be 1.9%. That is as uncertain as the absorption near the edge.", "The shift exceeds the gap that it corrects, so the strength of the absorption near the edge is uncertain. Where that absorption is strong, the index is uncertain too, even at long wavelengths. In a magnet one shift for all transitions is crude, and those within an ion's own shell, which colour many such crystals, are missing.", "The remaining notes are on the crystal's structure and ground state.", "The magnetic order is undecided, since the lowest states are too close to rank with confidence.", "The gap depends on the order: in r²SCAN and on the same k-points, another state, with opposed spins and no net moment, has a gap that is 0.12 eV wider.", "Without a U, the gap in r²SCAN of a compound with moments on an open d shell can be several times too narrow."]}, "run_times": {"this_property": ["HSE06 single point with band energies, 2 runs (24 atoms, 16 k-points, spin-polarised): 66 s (bands at 1 k-point) and 84 s (bands at 3 k-points) on 16 vCPUs (AMD EPYC).", "r²SCAN single point with independent-particle optics (24 atoms, 108 k-points, 241 bands, k·p interpolation between the k-points, spin-polarised): 81 s on 16 vCPUs (AMD EPYC).", "r²SCAN single point with independent-particle optics (24 atoms, 108 k-points, 1 k-point for the optics, 56 empty bands, spin-polarised): 1.8 min on 16 vCPUs (AMD EPYC).", "Together these used 90 vCPU-minutes."]}}